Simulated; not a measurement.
{"formula": "Pd3Au", "space_group": "Imm2", "property": "orbital make-up of the electronic states", "method": {"name": "r²SCAN, with Löwdin's projections of the states", "program": "our DFT code", "known_error": "In our tests on 61 crystals, our DFT code and VASP agreed within 0.05 eV on a centre and 1 point on a share nine times in ten, but another choice of orbitals often changes a share by 10 to 60% of itself, and typically moves a centre by 0.1 eV, or by 0.3 for an early metal's d and 0.7 for a metal's p."}, "notes": ["Our DFT code projects the states on free atoms' orbitals, made orthogonal by Löwdin's method, and our own script averages over energy, so counts and shares are approximate.", "A shell's centre is the mean energy of the middle 80% of its filled states, over all its element's atoms, and its marks are the means around their 10% and 90% points. Its count includes its share of the bonds, so a formally empty shell has one too.", "Energies are from the Fermi level, and states are counted down to −12 eV. A shell may have gaps between its marks, so its centre is a mean and needn't be a level. Weight in a distant band can pull a mark far out, and the centre too.", "Densities of states are of both spins, and are converged to about 5%, except beside narrow peaks and in dips. Those at the Fermi level are averaged over about 0.1 eV, so beside a steep edge they take in its tail.", "The rest of the states lies in shells that aren't named, such as most elements' outer s, or in no orbital, as between the atoms. Most metals' empty p shells aren't projected on, so their neighbours' counts and shares take in part of that weight.", "These states are calculated without spin–orbit coupling, which would split Au 5d."], "caution": "The crystal's structure or ground state is in some doubt; see the notes after the results.", "structure": {"cell": {"a": 2.788, "b": 9.291, "c": 4.831}, "sites": [["Pd", "2a", 0, 0, 0], ["Pd", "4d", 0, 0.2515, 0.3297], ["Au", "2b", 0, 0.5, 0.9988]], "relaxed_in": "r²SCAN", "starting_structure": "a calculated one from the Alexandria database"}, "values": {"filled_shells": {"Pd 4d": {"electrons_per_atom": 9.3, "centre_eV": -2.24, "lower_mark_eV": -4.5, "upper_mark_eV": -0.4}, "Au 5d": {"electrons_per_atom": 9.7, "centre_eV": -3.97, "lower_mark_eV": -5.5, "upper_mark_eV": -1.2}}, "states_at_the_fermi_level_per_eV_per_atom": 1.06, "mean_states_per_eV_per_atom_in_ranges_from_the_fermi_level": {"−1.5 to 0 eV": 1.87, "−0.3 to 0 eV": 1.65, "0 to 0.3 eV": 0.85, "0 to 1.5 eV": 0.37}, "shares_at_the_fermi_level_percent": {"Pd 4d": 87, "Au 5d": 5, "the rest": 8}, "states_at_the_fermi_level_per_eV_per_atom_of_its_element": {"Pd 4d": 1.23, "Au 5d": 0.23}}, "ground_state": {"method": "r²SCAN", "program": "our DFT code", "energy_above_hull_meV_per_atom": 42, "magnetic_order": "ferromagnetic"}, "notes_on_the_results": {"notes": ["Within 1.5 eV of the Fermi level the density of states, per eV and atom and averaged over about 0.1 eV, is highest (2.42) at −0.45 eV. Within 1.5 eV of the Fermi level it is lowest (0.25) at +0.85 eV.", "The remaining notes are on the crystal's structure and ground state.", "Another structure of this formula, one built by analogy with a form of Pd₃Cu, in space group I4/mmm, lies 42 meV per atom below the crystal.", "DFT often gives a metal weak moments that the real one lacks, so this one's may not be real."]}, "run_times": {"this_property": ["Our DFT code, r²SCAN single point with density of states (4 atoms, 13×13×13 k-mesh, 24×24×24 k-mesh for the density of states, spin-polarised): 52 s on 16 vCPUs (AMD EPYC)."]}}